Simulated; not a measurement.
{"formula": "PdAg6Au", "space_group": "P-6m2", "property": "Bader charges", "method": {"name": "r²SCAN, with Bader's analysis of the density", "program": "our DFT code", "known_error": "In our tests on over 100 crystals, our DFT code's and VASP's mean charges of an element differed by 0.01 e in the median, and by about 0.3 e at most, in perchlorates, where our DFT code's match a calculation with all the electrons."}, "notes": ["A Bader charge is not an oxidation state: in a salt it's usually smaller, and in an alloy it also counts how the atoms share the space.", "Our own script averages the atoms' charges, and gives any maximum of the density on a bond between two like atoms of a non-metal or metalloid to those atoms.", "Electrons between the atoms, as in an electride, count as an atom's unless the density has a maximum there.", "The values leave out spin–orbit coupling."], "structure": {"cell": {"a": 5.752, "c": 4.742}, "sites": [["Pd", "1a", 0, 0, 0], ["Ag", "3j", 0.5003, 0.4997, 0], ["Ag", "3k", 0.8349, 0.1651, 0.5], ["Au", "1d", "1/3", "2/3", 0.5]], "relaxed_in": "r²SCAN", "starting_structure": "a calculated one from the Alexandria database"}, "values": {"mean_charges_e": {"Pd": -0.24, "Ag": 0.09, "Au": -0.33}, "mean_basin_volumes_Å3": {"Pd": 17.6, "Ag": 16.5, "Au": 19.5}}, "ground_state": {"method": "r²SCAN", "program": "our DFT code", "energy_above_hull_meV_per_atom": 14, "magnetic_order": "none"}, "notes_on_the_results": {"notes": ["The remaining notes are on the crystal's structure and ground state.", "The crystal lies 14 meV per atom above another structure of this formula, one from Alexandria in space group P4/mmm."]}, "run_times": {"this_property": ["Our DFT code, r²SCAN single point with Bader charges (8 atoms, 891 k-points): 28 s on 4 vCPUs (AMD EPYC)."]}}